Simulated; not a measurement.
{"formula": "SrPd2Sn", "space_group": "Pnma", "property": "Mössbauer parameters", "of": {"nucleus": "119Sn"}, "method": {"name": "r²SCAN", "program": "dft", "known_error": "In our tests its isomer shifts missed 27 measured ones by 0.12 mm/s on average, and its splittings were typically a quarter off, and too large for tin(II)."}, "notes": ["The parameters are for atoms at rest. Velocities are for the γ ray of 23.87 keV. The splitting has the sign of eQVzz, for the excited level's tabulated quadrupole moment Q of −132 mb (Stone, IAEA, INDC(NDS)-0833, 2021).", "The isomer shift is against CaSnO₃ or SnO₂, from the density at the nucleus by a straight line that is fitted to the measured shifts of 27 sites. How well it ranks similar crystals hasn't been tested.", "Spin–orbit coupling is left out, which can move the gradients at and beside Sn. In our tests it moved some heavy elements' by next to nothing, and Bi's in Bi₂Se₃ by over half."], "structure": {"cell": {"a": 7.911, "b": 7.113, "c": 6.462}, "sites": [["Sr", "4c", 0.0188, 0.25, 0.1585], ["Pd", "8d", 0.1635, 0.0564, 0.5828], ["Sn", "4c", 0.3656, 0.25, 0.8426]], "relaxed_in": "r²SCAN", "starting_structure": "a calculated one from the Alexandria database"}, "values": {"sites": {"Sn": {"isomer_shift_mm_per_s": 1.68, "quadrupole_splitting_mm_per_s": -0.86, "Vzz_1e21_V_per_m2": 9.97, "asymmetry": 0.48, "Vzz_axis": "at 74° to its shortest bond (to Pd)"}}}, "ground_state": {"method": "r²SCAN", "program": "dft", "energy_above_hull_meV_per_atom": 0, "magnetic_order": "none"}, "notes_on_the_results": {"notes": ["By Löwdin's projections, Sn's valence shell holds 1.31 s and 2.90 p electrons, of which the p orbital along the axis of Vzz holds 0.90 electrons, and the two across it 1.00 each on average. These counts move charge from anions to cations, so they compare only between sites with like neighbours, and to about 0.03 electron. In our tests an imbalance of under 0.2 electron followed the gradient poorly. In a few test crystals an s electron was worth about +3.6 mm/s of shift, and a p electron −0.4."]}, "run_times": {"this_property": ["r²SCAN single point with electric field gradients, 2 runs (16 atoms): 16 s (240 k-points) and 26 s (504 k-points) on 16 vCPUs (AMD EPYC).", "r²SCAN single point (16 atoms, 240 k-points): 24 s on 16 vCPUs (AMD EPYC).", "Together these used 18 vCPU-minutes."]}}